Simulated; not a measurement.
{"formula": "K2NpPuSe4", "space_group": "P2/m", "property": "magnetic ordering temperature, exchange couplings and magnons", "method": {"name": "r²SCAN+rVV10 fit to collinear orders' energies, with a classical Monte Carlo", "program": "The DFT code and UppASD 6.0.2", "known_error": "Our tests had too few crystals with such spins to give its error."}, "notes": ["These values belong to the calculated collinear order, which may well not be the real one, and another order would have others.", "The Curie–Weiss temperature is much rougher than an ordering temperature, and can have the wrong sign where couplings compete.", "The remaining notes are on the crystal's structure and ground state.", "A partly filled 5f shell has several states in r²SCAN, and a calculation can end in one that is up to 0.1 eV per atom above the lowest, with another gap and another ranking of the magnetic orders.", "The ground state's moments on neptunium and plutonium are the spins alone, without the orbital moments that spin–orbit coupling brings. The real moments on neptunium and plutonium, and their order, may be quite different, or they may vanish.", "r²SCAN puts the filled 5f levels of neptunium and plutonium too high and the empty ones too low, so the real gap may be much wider than r²SCAN's.", "r²SCAN+rVV10 can choose the wrong magnetic order, or give one to a crystal that really has none."], "caution": "Some of these results are doubtful; see the notes after them.", "structure": {"cell": {"a": 7.416, "b": 4.319, "c": 7.928, "beta": 108.34}, "sites": [["K", "1a", 0, 0, 0], ["K", "1e", 0.5, 0.5, 0], ["Np", "1f", 0, 0.5, 0.5], ["Pu", "1g", 0.5, 0, 0.5], ["Se", "2m", 0.2377, 0, 0.7115], ["Se", "2n", 0.2636, 0.5, 0.2892]], "relaxed_in": "r²SCAN+rVV10", "starting_structure": "a calculated one from the Alexandria database"}, "values": {"curie_temperature_K": null}, "ground_state": {"method": "r²SCAN+rVV10", "program": "dft", "energy_above_hull_meV_per_atom": 0, "magnetic_order": "ferromagnetic"}, "notes_on_the_results": {"notes": ["The fit is too poor for any of the figures below to be given as a value. Such a misfit comes from couplings of more than two spins, from orbitals that are filled differently in different orders, or from longer couplings than could be fitted.", "The couplings are from the energies of collinear orders, with the relaxed crystal held. 25 runs were made, in cells of up to 32 atoms, of which 2 are left out, for moments that changed their sizes or directions. The k-meshes have 24 to 80 points.", "They are fitted to E = −Σ J e·e over pairs of unit vectors, so a positive J favours parallel spins. There are 7 couplings, out to 7.9 Å, which take in those of longer bonds. Of the couplings, 5 are too small to tell from none, and taken as none. The fit has no separate term for 2 bonds within that reach, the shortest at 7.93 Å, so their couplings are either missing or taken in by others. The model lacks a coupling between spins two steps apart along a row of neighbours, at 8.6 Å. The fit misses the energies by 26 meV per spin, where those energies span 130 meV per spin. The spins are Np 4.0 and Pu 5.0 μB, by the orders' net moments. Spin–orbit coupling is left out, and the functional describes the f moments of Np and Pu badly, so what follows may be far from the truth.", "The chief couplings in meV, each with the first atom's number of such neighbours: Np–Pu +21.5 (4 at 7.47 Å), −10.4 (4 at 7.92 Å).", "All of one atom's couplings add up to: Np +44.4, Pu +44.4 meV.", "Cooled in UppASD, the model ends in another collinear order, 42 meV per spin below this order. That gain is 65.3% of the cooled state's energy. In that state the Np–Pu pairs at 7.92 Å that are parallel in this order have a mean cosine of −1.00. The gain is under twice what the fit misses its own energies by, so it doesn't show which state is really lower.", "In a classical Monte Carlo (UppASD) the cooled state orders at 396 K, against 495 K in mean field. That state isn't the collinear order that was calculated. The Curie–Weiss temperature is +168 K for these classical spins.", "With the same couplings, quantum spins that all had one S would have mean-field and Curie–Weiss temperatures (S + 1)/S times as large as these classical ones. But the model's moments differ in size, and if the real spins do too, no such factor holds."]}, "run_times": {"this_property": ["r²SCAN+rVV10 single point, 2 runs (8 atoms, 80 k-points, spin-polarised): 12 to 14 min each on 4 vCPUs (Intel Xeon).", "r²SCAN+rVV10 single point, 19 runs (spin-polarised): from 3.8 min (16 atoms, 48 k-points) to 36 min (32 atoms, 24 k-points) on 16 vCPUs, summing to 4.8 h.", "r²SCAN+rVV10 single point, 4 runs (32 atoms, 24 k-points, spin-polarised): 22 to 34 min each on 32 vCPUs, summing to 1.8 h.", "r²SCAN+rVV10 single point, with its SCF unconverged, 4 runs (32 atoms, 24 k-points, spin-polarised): 12 to 22 min each on 16 vCPUs (Intel Xeon), summing to 64 min.", "UppASD, classical Heisenberg Monte Carlo temperature scan with the model's ground state (2 spins and 8 couplings per cell, supercells of some thousands of spins): 24 s on 16 vCPUs (Intel Xeon).", "Together these used 153 vCPU-hours."]}}